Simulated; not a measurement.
{"formula": "Y3Ni2Ir7", "space_group": "R-3m", "property": "optical response and colour of a metal", "method": {"name": "r²SCAN", "program": "dft", "known_error": "In our tests on 21 metals, its reflectance near 633 nm missed the measured one by 4 percentage points in the median, but by 19 to 28 in copper, TiN and AuAl₂, and in an earlier test by 38 in VN."}, "notes": ["The spectrum is that of independent particles, without local fields or spin–orbit coupling. The free electrons' damping isn't calculated, but taken as 0.1 eV. The transitions between bands are smeared by 0.1 eV, and their lifetimes, which would smooth peaks and dips, are left out.", "A reflectance is a flat surface's at normal incidence, and the colour is that of its mirror reflection in daylight. They and ε are means over polarisations. The film is free-standing and has that mean ε, and the sunlight is AM1.5G. The sphere is far smaller than the wavelength, and a value for a range is a mean over photon energy.", "The lowest plasmon is taken as the first energy at which ε₁ rises through zero with an ε₂ under 2, or under 5 if that zero is sharp. The strongest peak of energy loss can lie far higher. Over 8 eV ε₁ often grazes zero, so the plasmon can be many eV wide, and another zero could have counted. Its energy hasn't been tested against measurement."], "structure": {"cell": {"a": 5.253, "c": 25.214}, "sites": [["Y", "3a", 0, 0, 0], ["Y", "6c", 0, 0, 0.14], ["Ni", "6c", 0, 0, 0.3334], ["Ir", "3b", 0, 0, 0.5], ["Ir", "18h", 0.1657, 0.8343, 0.2539]], "relaxed_in": "r²SCAN", "starting_structure": "a calculated one from the Alexandria database"}, "values": {"unscreened_plasma_energy_of_free_electrons_eV": 3.07, "least_unscreened_plasma_energy_over_polarisations_eV": 2.93, "polarisation_of_plasmon_and_onset": "none, as they are those of the mean ε", "lowest_plasmon_eV": 14.69, "interband_onset_eV": null, "reflectance_percent": {"450 nm": 60, "550 nm": 64, "633 nm": 66, "650 nm": 66}, "permittivity_at_633_nm": {"ε1": -7.3, "ε2": 31}, "interband_ε2": {"0.5 eV": 76, "0.75 eV": 73, "1 eV": 66, "1.25 eV": 52, "1.5 eV": 44, "2 eV": 30, "3 eV": 18, "5 eV": 6.1}, "plasmonic_quality_−ε1/ε2_at_633_nm": 0.24, "colour_CIELAB": {"L*": 84, "a*": 0, "b*": 3, "C*": 3}, "sunlight_absorbed_by_an_opaque_piece_percent": 34, "daylight_through_a_10_nm_film_percent": 15, "width_of_hyperbolic_range_eV": 0.0, "absorption_of_a_small_sphere_in_water_um2_per_um3": {"400 to 700 nm": 11, "700 to 1350 nm": 3.1}, "mean_interband_ε2_from_800_to_2500_nm": 61}, "ground_state": {"method": "r²SCAN", "program": "dft", "energy_above_hull_meV_per_atom": 0, "magnetic_order": "none"}, "notes_on_the_results": {"notes": ["The free electrons' plasma energy is 3.07 eV (3.1 across c and 2.9 along c). The mean ε₁ first rises through zero at 0.54 eV, but with an ε₂ of 78 that is too damped to count as a plasmon. The lowest zero that is sharp, or has little loss, is the plasmon at 14.69 eV.", "The mean ε₂ of the transitions between bands is already over 1 at 0.3 eV, the lowest energy that is looked at, so no onset is given. A clear window, in which it stays under 1 just above the plasmon, is looked for only where the plasmon lies under 5 eV.", "At 633 nm, by axis, ε is −1.3 + 33i across c and −19 + 26i along c. Depending on the polarisation, it reflects 62% across c and 73% along c, a contrast of 11 points.", "The absorption of a small sphere of it in water has no strong, clear peak between 0.5 and 5 eV, but rises to 84 μm² per μm³ by 5 eV. The sphere's plasmon needs ε₁ near −3.5 and a small ε₂.", "From 0.89 eV to 1.12 eV, ε₁ is negative for one polarisation and positive for another, and that is the widest of several such stretches. But to count as hyperbolic it has to be larger in size than ε₂ in both, and no such range is 0.05 eV wide. Within that stretch it comes nearest at 1.06 eV, where ε is −4.4 + 58i across c and 6.0 + 75i along c."]}, "run_times": {"this_property": ["r²SCAN single point with independent-particle optics (12 atoms, 320 k-points, 216 bands, k·p interpolation between the k-points): 2.7 min on 4 vCPUs (AMD EPYC)."]}}